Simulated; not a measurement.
{"material": "amorphous Ge₄₇Se₂₈Te₂₅", "nominal_atomic_percent": {"Ge": 47.0, "Se": 28.0, "Te": 25.0}, "how_its_cells_were_made": "A learned potential (a NEP) cooled 6 melts of about 100 atoms (starting temperature 1200 K) at 0.7 K/ps, under 0.3 GPa, and another, PET-MAD, annealed them. VASP, in r²SCAN+rVV10 without spin, then relaxed each glass's atoms and volume at 0 K. The melts were cooled under a load, which was chosen to bring six trial glasses near their measured densities. So fast a quench leaves more disorder than a real glass has, and the composition may really crystallise or unmix.", "cell": "Number 1 of 6. One cell's values scatter about the glass's.", "atoms_in_the_cell": {"Ge": 47, "Se": 28, "Te": 25}, "structure": {"method": "A learned potential's quench, last relaxed in r²SCAN+rVV10 by our DFT code.", "cubic_cell_side_angstrom": 14.08, "positions_angstrom": {"Ge": [[10.56, 10.66, 3.92], [13.69, 0.57, 7.1], [5.18, 2.9, 0.32], [10.57, 8.68, 7.09], [2.68, 13.26, 13.53], [4.0, 3.78, 3.95], [4.54, 4.28, 6.47], [11.42, 6.81, 4.11], [1.05, 11.95, 5.03], [8.43, 1.17, 12.72], [9.46, 13.91, 9.82], [11.81, 4.92, 13.68], [3.83, 10.23, 11.78], [10.81, 12.93, 0.77], [6.23, 12.98, 11.59], [10.66, 13.14, 5.7], [1.2, 11.83, 8.79], [6.76, 0.94, 8.25], [12.82, 1.68, 2.55], [7.24, 5.28, 2.34], [13.49, 2.13, 10.82], [5.69, 11.1, 0.9], [1.32, 7.02, 2.57], [8.76, 2.17, 7.31], [12.22, 12.87, 12.79], [11.66, 12.69, 10.32], [1.23, 1.72, 2.47], [10.57, 7.15, 10.88], [2.38, 3.25, 8.45], [1.95, 7.48, 8.07], [2.88, 5.11, 2.16], [7.48, 5.97, 13.09], [12.33, 7.26, 0.88], [7.38, 12.09, 6.27], [5.05, 7.74, 10.09], [2.73, 9.4, 3.05], [7.53, 2.6, 5.11], [11.69, 2.41, 0.46], [4.12, 10.29, 7.06], [1.72, 4.79, 12.09], [13.93, 4.2, 5.63], [13.34, 8.85, 11.36], [7.68, 5.45, 8.37], [5.41, 8.22, 1.04], [10.1, 3.74, 4.98], [0.39, 11.74, 2.17], [13.88, 9.83, 7.92]], "Se": [[2.08, 2.32, 4.58], [12.09, 10.36, 9.65], [13.08, 11.5, 6.31], [2.2, 13.59, 2.01], [4.64, 7.86, 7.69], [13.3, 4.47, 11.8], [5.39, 2.25, 2.71], [10.75, 0.86, 7.63], [3.29, 10.77, 0.02], [9.25, 3.8, 9.0], [6.01, 12.75, 8.1], [7.81, 7.48, 1.21], [5.38, 1.82, 6.37], [4.6, 7.8, 3.35], [2.92, 8.13, 11.2], [10.38, 1.65, 11.26], [14.03, 2.95, 7.93], [7.66, 3.79, 0.27], [12.46, 13.25, 2.62], [12.56, 6.99, 9.69], [9.79, 5.16, 12.04], [8.6, 12.76, 12.25], [1.83, 5.45, 9.52], [1.96, 3.24, 0.8], [2.15, 9.71, 5.52], [9.75, 1.01, 1.02], [13.78, 13.66, 9.56], [11.87, 1.95, 4.7]], "Te": [[6.1, 10.11, 5.04], [0.73, 7.42, 14.0], [10.98, 8.92, 12.74], [6.35, 9.84, 11.21], [1.83, 6.08, 5.8], [13.6, 0.96, 13.32], [5.77, 5.12, 10.18], [5.45, 13.83, 0.02], [13.39, 5.24, 2.77], [8.17, 13.82, 4.55], [11.54, 5.66, 6.48], [7.07, 5.38, 5.8], [9.5, 11.26, 7.54], [2.24, 13.5, 7.01], [10.0, 5.02, 2.58], [3.22, 12.34, 10.42], [2.19, 2.17, 11.02], [9.38, 10.91, 1.48], [6.01, 1.55, 10.66], [4.51, 5.7, 0.14], [4.65, 11.84, 3.39], [14.0, 11.16, 13.5], [12.73, 9.06, 3.36], [9.2, 8.38, 4.75], [8.69, 7.86, 9.02]]}}, "density": {"method": "The volume that VASP's r²SCAN+rVV10 gave after the learned potential's quench.", "known_error": "It was about 4% under the measured density in 32 chalcogenide glasses and films.", "g_per_cm3": 5.24}, "thermal_conductivity": {"method": "Calculated by the harmonic theory of Allen and Feldman, in r²SCAN+rVV10 without spin, by our plane-wave PAW DFT code. That relaxed the cell's atoms again at its volume, to 0.003 eV/Å, and found its force constants by perturbation theory, at 300 eV and Γ. They were interpolated to 4×4×4 wavevectors. The long-ranged forces of the Born charges are left out in this cell, where the filled and empty levels at that k-point, which may be a defect's, lie within 0.5 eV, and the levels there are smeared by 0.05 eV. A mode's diffusivity sums its couplings to the others by the heat flux, and we gave that sum's delta function a Gaussian's standard deviation of 0.37 meV, which is four spacings of the lower half of the modes. The modes have Bose–Einstein statistics, and the structure is frozen at every temperature. Anharmonicity, the long free paths of sound waves, any electrons' heat and a film's interfaces are left out.", "known_error": "It usually reads low, and it failed its check on changes. For about 35 chalcogenide glasses and films at room temperature, it gave a median of about 0.75 of the measured value, and 0.6 to 1.15 for eight in ten. Most bulk selenides read about 0.7, as did Ge₂Sb₂Te₅, the best-measured film, while one laboratory's films and two Te-rich glasses mostly read high. It followed the changes among bulk Ge–Ga–Se glasses, but among like tellurides it did worse than assuming none. Other temperatures are unchecked, and many such glasses soften or crystallise below 600 K.", "at_300_k_w_per_m_k": 0.195, "along_x_y_and_z_at_300_k_w_per_m_k": [0.179, 0.21, 0.196], "by_temperature_w_per_m_k": {"100 K": 0.177, "150 K": 0.187, "200 K": 0.192, "250 K": 0.194, "300 K": 0.195, "400 K": 0.196, "500 K": 0.197, "600 K": 0.197}}, "run_times": ["r²SCAN+rVV10 relaxation, perturbation theory and Allen–Feldman sums in our DFT code (100 atoms): 1,055 s on 16 vCPUs (AMD EPYC)."]}